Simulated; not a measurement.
{"formula": "Ag2AuPS4", "space_group": "Fmm2", "property": "Bader charges", "method": {"name": "r²SCAN, with Bader's analysis of the density", "program": "our DFT code", "known_error": "In our tests on over 100 crystals, our DFT code's and VASP's mean charges of an element differed by 0.01 e in the median, and by about 0.3 e at most, in perchlorates, where our DFT code's match a calculation with all the electrons."}, "notes": ["Sites are numbered by element in the order of the structure's list, and are given only where an element's atoms differ by 0.05 e or more.", "A Bader charge is not an oxidation state: in a salt it's usually smaller, and in an alloy it also counts how the atoms share the space.", "Our own script averages the atoms' charges, and gives any maximum of the density on a bond between two like atoms of a non-metal or metalloid to those atoms.", "The values leave out spin–orbit coupling.", "The remaining notes are on the crystal's structure and ground state.", "r²SCAN puts Cu's and Ag's filled d levels too high, so such a compound's gap is typically 0.6 to 1.1 eV too narrow, and can close."], "values": {"mean_charges_e": {"Ag": 0.48, "Au": 0.19, "P": 1.51, "S": -0.67}, "charges_of_unlike_sites_e": {"S1": -0.76, "S2": -0.57}, "mean_basin_volumes_Å3": {"Ag": 21.3, "Au": 27.3, "P": 11.2, "S": 24.3}}, "structure": {"cell": {"a": 7.624, "b": 8.715, "c": 10.742}, "sites": [["Ag", "8b", 0.25, 0.25, 0], ["Au", "4a", 0, 0, 0.1752], ["P", "4a", 0, 0, 0.7515], ["S", "8c", 0, 0.2011, 0.8431], ["S", "8d", 0.2063, 0, 0.6175]], "relaxed_in": "r²SCAN", "starting_structure": "a calculated one from the Alexandria database"}, "ground_state": {"method": "r²SCAN", "program": "our DFT code", "energy_above_hull_meV_per_atom": 59, "magnetic_order": "none"}, "run_times": {"this_property": ["Our DFT code, r²SCAN single point with Bader charges (8 atoms, 200 k-points): 18 s on 4 vCPUs (AMD EPYC)."]}}